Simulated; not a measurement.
{"material": "amorphous Fe₅₉B₃₂Co₉", "nominal_atomic_percent": {"B": 32.0, "Co": 9.0, "Fe": 59.0}, "how_its_cells_were_made": "The learned potential PET-OMat-S 1.0 cooled 4 melts of about 100 atoms (starting temperature 2600 to 2700 K) at 71 to 74 K/ps, with its pressure corrected to DFT's, to 45% of their starting temperature, and then to 300 K in a few ps. VASP, in r²SCAN at one k-point, with collinear spin from a ferromagnetic start, then relaxed each glass's atoms and volume at 0 K. So fast a quench leaves more disorder than a real glass has, and the composition may really crystallise or unmix.", "cell": "Number 2 of 4. One cell's values scatter about the glass's.", "atoms_in_the_cell": {"B": 33, "Co": 9, "Fe": 60}, "structure": {"method": "A learned potential's quench, relaxed in r²SCAN by VASP.", "cubic_cell_side_angstrom": 9.928, "positions_angstrom": {"B": [[4.35, 8.69, 3.48], [9.22, 5.0, 2.81], [2.57, 0.82, 7.51], [6.09, 6.66, 7.64], [1.06, 2.72, 4.0], [8.57, 4.42, 8.91], [5.79, 0.02, 8.08], [9.52, 0.54, 2.96], [1.14, 6.71, 4.42], [0.07, 8.28, 8.99], [3.91, 4.45, 8.02], [4.73, 5.55, 3.85], [3.36, 7.61, 9.09], [6.06, 7.23, 0.95], [4.88, 2.79, 5.73], [2.4, 4.98, 7.19], [2.77, 9.29, 3.94], [8.56, 1.49, 8.11], [3.98, 8.98, 0.14], [1.71, 0.62, 0.85], [4.07, 9.25, 5.19], [8.35, 5.07, 5.89], [9.33, 7.17, 0.48], [9.53, 7.86, 7.28], [5.37, 0.03, 9.79], [7.05, 7.66, 4.8], [7.56, 2.94, 8.29], [1.99, 5.57, 1.56], [0.31, 7.71, 5.68], [3.76, 2.63, 2.33], [0.24, 1.3, 1.28], [5.86, 1.64, 4.82], [7.77, 2.6, 1.37]], "Co": [[9.15, 3.89, 4.53], [5.25, 5.4, 9.1], [4.18, 1.21, 8.66], [0.44, 6.86, 2.4], [9.73, 0.39, 9.34], [5.47, 7.99, 9.09], [6.75, 5.53, 4.52], [4.02, 6.91, 0.96], [2.68, 5.23, 9.49]], "Fe": [[3.67, 8.93, 7.34], [7.45, 4.02, 2.75], [8.14, 8.74, 3.09], [1.98, 2.04, 9.24], [5.49, 2.98, 7.84], [6.85, 3.86, 0.1], [5.77, 9.51, 1.86], [1.66, 1.02, 2.93], [9.45, 6.22, 8.51], [4.26, 0.94, 3.53], [9.66, 1.34, 4.98], [7.54, 1.53, 3.61], [8.53, 9.07, 5.54], [6.9, 1.33, 9.46], [5.32, 3.46, 3.74], [6.09, 8.52, 6.66], [0.71, 8.87, 3.95], [7.87, 6.91, 6.58], [7.89, 6.38, 1.98], [8.92, 6.58, 4.32], [3.13, 2.86, 7.01], [1.52, 7.17, 0.28], [0.88, 4.13, 8.44], [9.53, 2.74, 2.5], [2.26, 0.89, 5.39], [2.85, 5.44, 5.14], [3.09, 3.03, 4.36], [1.69, 7.06, 7.76], [1.21, 4.79, 3.42], [1.76, 3.18, 1.45], [8.16, 0.67, 1.43], [7.76, 8.55, 0.48], [8.02, 9.25, 8.03], [0.61, 1.66, 7.39], [2.95, 6.94, 3.18], [7.06, 3.28, 5.51], [5.84, 7.35, 3.01], [2.46, 7.86, 5.54], [4.99, 4.82, 6.1], [7.08, 4.86, 7.48], [7.18, 1.12, 6.58], [5.8, 2.16, 1.72], [9.01, 3.38, 6.99], [2.8, 8.97, 1.9], [0.49, 5.69, 6.16], [1.22, 3.5, 5.89], [2.08, 9.36, 9.19], [9.8, 5.0, 0.8], [4.67, 0.9, 6.33], [0.94, 9.37, 6.86], [4.85, 7.19, 5.19], [4.23, 3.4, 0.2], [0.27, 9.02, 1.35], [7.42, 6.26, 9.58], [3.97, 6.54, 7.42], [3.69, 1.07, 0.99], [5.69, 5.26, 1.77], [3.54, 4.65, 2.41], [6.1, 9.5, 4.46], [9.25, 2.68, 9.8]]}}, "density": {"method": "The volume that VASP's r²SCAN gave after the learned potential's quench.", "known_error": "Against 31 measured amorphous metals it was 3% high on average, and its root-mean-square error in a change was 9%.", "g_per_cm3": 7.19}}